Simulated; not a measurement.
{"formula": "Nb3CuC", "space_group": "Cmcm", "property": "optical response and colour of a metal", "method": {"name": "r²SCAN", "program": "dft", "known_error": "In our tests on 21 metals, its reflectance near 633 nm missed the measured one by 4 percentage points in the median, but by 19 to 28 in copper, TiN and AuAl₂, and in an earlier test by 38 in VN."}, "notes": ["The spectrum is that of independent particles, without local fields or spin–orbit coupling. The free electrons' damping isn't calculated, but taken as 0.1 eV. The transitions between bands are smeared by 0.1 eV, and their lifetimes, which would smooth peaks and dips, are left out.", "A reflectance is a flat surface's at normal incidence, and the colour is that of its mirror reflection in daylight. They and ε are means over polarisations. The film is free-standing and has that mean ε, and the sunlight is AM1.5G. The sphere is far smaller than the wavelength, and a value for a range is a mean over photon energy. The dip is the lowest clear local minimum from 390 to 750 nm, and its place is only rough.", "r²SCAN puts the filled d bands of Cu too high, so any transitions from them begin too low, in a true metal by some tenths of an eV.", "The lowest plasmon is taken as the first energy at which ε₁ rises through zero with an ε₂ under 2, or under 5 if that zero is sharp. The strongest peak of energy loss can lie far higher. Over 8 eV ε₁ often grazes zero, so the plasmon can be many eV wide, and another zero could have counted. Its energy hasn't been tested against measurement."], "values": {"unscreened_plasma_energy_of_free_electrons_eV": 3.17, "least_unscreened_plasma_energy_over_polarisations_eV": 2.27, "polarisation_of_plasmon_and_onset": "along a", "lowest_plasmon_eV": 19.79, "interband_onset_eV": null, "reflectance_percent": {"450 nm": 48, "550 nm": 55, "633 nm": 58, "650 nm": 58}, "permittivity_at_633_nm": {"ε1": 0.62, "ε2": 26}, "dip_in_reflectance": {"wavelength_nm": 390, "reflectance_percent": 44}, "interband_ε2": {"0.5 eV": 51, "0.75 eV": 42, "1 eV": 34, "1.25 eV": 33, "1.5 eV": 30, "2 eV": 25, "3 eV": 13, "5 eV": 11}, "colour_CIELAB": {"L*": 79, "a*": 0, "b*": 6, "C*": 6}, "sunlight_absorbed_by_an_opaque_piece_percent": 43, "daylight_through_a_10_nm_film_percent": 21, "width_of_hyperbolic_range_eV": 0.0, "absorption_of_a_small_sphere_in_water_um2_per_um3": {"400 to 700 nm": 14, "700 to 1350 nm": 4.2}, "mean_interband_ε2_from_800_to_2500_nm": 37}, "structure": {"cell": {"a": 3.221, "b": 10.668, "c": 8.432}, "sites": [["Nb", "4c", 0, 0.0522, 0.25], ["Nb", "8f", 0, 0.3684, 0.053], ["Cu", "4c", 0, 0.7438, 0.25], ["C", "4a", 0, 0, 0]], "relaxed_in": "r²SCAN", "starting_structure": "a calculated one from the Alexandria database"}, "ground_state": {"method": "r²SCAN", "program": "dft", "energy_above_hull_meV_per_atom": 70, "magnetic_order": "none"}, "notes_on_the_results": {"notes": ["The free electrons' plasma energy is 3.17 eV (4.1 along a, 2.3 along b and 2.9 along c). The plasmon is given for light polarised along a, where the crystal conducts best. That polarisation's ε₁ first rises through zero at 1.00 eV, but with an ε₂ of 30 that is too damped to count as a plasmon. The lowest zero that is sharp, or has little loss, is the plasmon at 19.79 eV.", "For light polarised along a, the ε₂ of the transitions between bands is already over 1 at 0.3 eV, the lowest energy that is looked at, so no onset is given. A clear window, in which it stays under 1 just above the plasmon, is looked for only where the plasmon lies under 5 eV.", "At 633 nm, by axis, ε is 0.08 + 25i along a, 2.3 + 25i along b and −0.52 + 28i along c. Depending on the polarisation, it reflects 57% along a, 56% along b and 59% along c, a contrast of 3 points.", "The absorption of a small sphere of it in water has no strong, clear peak between 0.5 and 5 eV, but rises to 47 μm² per μm³ by 5 eV. The sphere's plasmon needs ε₁ near −3.5 and a small ε₂.", "From 0.3 eV, the lowest energy that is looked at, to 0.99 eV, ε₁ is negative for one polarisation and positive for another, and that is the widest of several such stretches. But to count as hyperbolic it has to be larger in size than ε₂ in both, and no such range is 0.05 eV wide. Within that stretch it comes nearest at 0.52 eV, where ε is −43 + 61i along a, 26 + 64i along b and −11 + 44i along c."]}, "run_times": {"this_property": ["r²SCAN single point with independent-particle optics (10 atoms, 432 k-points, 216-point k-mesh for the optics, 139 bands, k·p interpolation between the k-points): 1.9 min on 4 vCPUs (AMD EPYC)."]}}